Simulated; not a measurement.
{"formula": "LiCu(SO4)F", "space_group": "C2/c", "property": "magnetic ground state among collinear orders", "method": {"name": "r²SCAN+U (U = 3 eV on Cu)", "program": "dft", "known_error": "It can choose the wrong order, or give one to a crystal that really has none, and on three antiferromagnets of divalent Cu in our tests, r²SCAN with a U made the strongest coupling 1.3 to 1.9 times the measured one. Its competing phases and elements may have used one too. Put on one zero, their energies agreed within 0.13 meV per atom in nine of ten, but about one magnetic run in fifty ended in another state."}, "notes": ["The moments are spins alone, and a site's is that within a sphere whose radius is about 0.4 of its atom's shortest bond.", "A label such as O2 counts that element's sites, in the structure's order.", "In our tests on ten oxides and oxychlorides of divalent Cu, the gap in r²SCAN with a U missed measured ones by 0.4 eV on average, and was from 1.0 too narrow to 0.4 too wide."], "caution": "Some of these results are doubtful; see the notes after them.", "structure": {"cell": {"a": 12.799, "b": 6.118, "c": 10.041, "beta": 117.46}, "sites": [["Li", "8f", 0.0452, 0.2329, 0.495], ["Cu", "8f", 0.1413, 0.1002, 0.8319], ["S", "8f", 0.1711, 0.4109, 0.2936], ["O", "8f", 0.0847, 0.4482, 0.1385], ["O", "8f", 0.1401, 0.2179, 0.3583], ["O", "8f", 0.1778, 0.4042, 0.8934], ["O", "8f", 0.209, 0.1246, 0.6931], ["F", "8f", 0.0261, 0.089, 0.9006]], "relaxed_in": "r²SCAN+U (U = 3 eV on Cu)", "starting_structure": "a calculated one from the Materials Project"}, "values": {"magnetic_order": "antiferromagnetic", "kind_of_order_is_decided_in_this_method": true, "net_moment_μB_per_formula_unit": 0.0, "site_moments_μB": {"Cu": [0.76, -0.76], "O2": [0.03, -0.03], "O3": [0.03, -0.03], "O4": [0.04, -0.04], "F": [0.06, -0.06]}, "list_of_orders": [{"order": "the ground state's order (spins opposed in half of the Cu–Cu pairs at 3.21 Å, half at 3.72 Å and half at 4.90 Å)", "energy_meV_per_magnetic_atom": -7.3}, {"order": "spins opposed in all of the Cu–Cu pairs at 3.21 Å, none at 3.72 Å and half at 4.90 Å", "energy_meV_per_magnetic_atom": -7.3}, {"order": "spins opposed in none of the Cu–Cu pairs at 3.21 Å, half at 3.72 Å and half at 4.90 Å", "energy_meV_per_magnetic_atom": -7.3}, {"order": "spins opposed in none of the Cu–Cu pairs at 3.21 Å, none at 3.72 Å and all at 4.90 Å", "energy_meV_per_magnetic_atom": -2.2}, {"order": "parallel spins", "energy_meV_per_magnetic_atom": 0}]}, "ground_state": {"method": "r²SCAN+U", "program": "dft", "energy_above_hull_meV_per_atom": 4}, "notes_on_the_results": {"notes": ["By their coarse meshes of k-points, the list's energies can be several meV off.", "Spins are opposed in half of the Cu–Cu pairs at 3.21 Å and in half at 3.72 Å.", "This is the lowest state found from 13 collinear starts. The list's distances and energies, per Cu, are from rougher runs with fewer k-points, on the structure relaxed from parallel spins. With the full k-points, and relaxed only where that promised a gain, this state lies 7.3 meV per Cu below parallel spins. Relaxing this order promised next to no gain, so its structure is the one to which the parallel start relaxed. The list leaves out further states, from −1.9 up.", "The electrons with a U may settle in several states, and this is the lowest that a search found in this cell."]}}